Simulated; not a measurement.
{"formula": "Na3Rh2NpS6", "space_group": "C2/m", "property": "effective masses", "method": {"name": "r²SCAN without spin–orbit coupling or phonons, as the bare bands' conductivity masses, averaged over each edge's carriers at 300 K", "program": "The DFT code and BoltzTraP2 26.3.1", "known_error": "We have no test on magnets or on f bands, whose masses depend strongly on the functional."}, "notes": ["A carrier's mass is the harmonic mean over directions.", "The distance to the next band is the least at one k-point, among the states within 0.1 eV of the edge.", "The masses are averaged over magnetic domains.", "The moments are held in their order, which a real crystal may have lost at 300 K. Another order, even of nearly the same energy, can halve or double a heavy mass.", "In reality an actinide's 5f bands are much changed by spin–orbit coupling and by correlation, which are left out, so the figures for any edge that is made of them are only a rough guide.", "The remaining notes are on the crystal's structure and ground state.", "A partly filled 5f shell has several states in r²SCAN, and a calculation can end in one that is up to 0.1 eV per atom above the lowest, with another gap and another ranking of the magnetic orders.", "The ground state's moments on neptunium are the spins alone, without the orbital moments that spin–orbit coupling brings. The real moments on neptunium, and their order, may be quite different, or they may vanish.", "r²SCAN puts the filled 5f levels of neptunium too high and the empty ones too low, so the real gap may be much wider than r²SCAN's.", "r²SCAN can choose the wrong magnetic order, or give one to a crystal that really has none."], "caution": "Some of these results are doubtful; see the notes after them.", "structure": {"cell": {"a": 6.298, "b": 10.906, "c": 7.044, "beta": 107.68}, "sites": [["Na", "2a", 0, 0, 0], ["Na", "4g", 0, 0.3413, 0], ["Rh", "4h", 0, 0.167, 0.5], ["Np", "2d", 0, 0.5, 0.5], ["S", "4i", 0.2019, 0, 0.7099], ["S", "8j", 0.2443, 0.1849, 0.2902]], "relaxed_in": "r²SCAN", "starting_structure": "a calculated one from the Alexandria database"}, "values": {"electron_mass_mₑ": 1.3, "electron_masses_by_direction_mₑ": {"along b": 1.1, "at 8° from a": 1.2, "at 8° from the normal to the ab plane": 1.8}, "electron_density_of_states_mass_mₑ": 1.9, "effective_density_of_conduction_states_at_300_K_per_cm3": 6.7e+19, "distance_to_the_next_conduction_band_of_its_spin_eV": 0.13, "hole_mass_mₑ": 2.3, "hole_masses_by_direction_mₑ": {"along b": 1.5, "at 3° from a": 1.8, "at 3° from the normal to the ab plane": 17}, "hole_density_of_states_mass_mₑ": 3.4, "effective_density_of_valence_states_at_300_K_per_cm3": 1.6e+20, "distance_to_the_next_valence_band_of_its_spin_eV": 0.35}, "ground_state": {"method": "r²SCAN", "program": "dft", "energy_above_hull_meV_per_atom": 48, "magnetic_order": "antiferromagnetic"}, "notes_on_the_results": {"notes": ["The gap of these bands, 0.32 eV, is well under HSE06's, 1.17, so their edges may be other states than the real ones, or have other shapes.", "The magnetic cell is twice as large as the crystal's primitive cell. That folds the bands, so the next band can be the same one, brought from another wavevector."]}, "run_times": {"this_property": ["r²SCAN single point with band energies, 6 runs (24 atoms, 90 k-points, spin-polarised): from 8.5 min (bands at 61 k-points) to 19 min (bands at 1 k-point) on 16 vCPUs (Intel Xeon), summing to 84 min.", "BoltzTraP2, band interpolation and Boltzmann transport (24 atoms, 14 bands, 567 irreducible k-points): 8 s on 4 vCPUs (AMD EPYC).", "Together these used 22 vCPU-hours."]}}